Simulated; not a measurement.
{"formula": "Sr3Au4Zn4", "space_group": "Immm", "property": "electric field gradients and quadrupole couplings", "method": {"name": "r²SCAN", "program": "dft", "known_error": "These runs use's own PAW data, which differ from the ground state's."}, "notes": ["The gradients are for atoms at rest. Vzz is the tensor's principal value of largest size. A coupling is the size of eQVzz/h, for the isotope's tabulated quadrupole moment Q (Stone, IAEA, INDC(NDS)-0833, 2021). A site's number counts its element's sites in the structure's order.", "Spin–orbit coupling is left out, which can move the gradients at and beside Au. In our tests it moved some heavy elements' by next to nothing, and Bi's in Bi₂Se₃ by over half."], "caution": "Some of these results are doubtful; see the notes after them.", "structure": {"cell": {"a": 4.263, "b": 4.475, "c": 26.964}, "sites": [["Sr", "2a", 0, 0, 0], ["Sr", "4j", 0.5, 0, 0.3515], ["Au", "4i", 0, 0, 0.4476], ["Au", "4j", 0.5, 0, 0.1952], ["Zn", "4i", 0, 0, 0.2511], ["Zn", "4j", 0.5, 0, 0.0994]], "relaxed_in": "r²SCAN", "starting_structure": "a calculated one from the Open Quantum Materials Database"}, "values": {"sites": {"Sr1": {"Vzz_1e21_V_per_m2": -2.85, "asymmetry": 0.09, "isotope": "87Sr", "quadrupole_coupling_size_MHz": 21.0, "highest_NQR_line_MHz": 3.5}, "Sr2": {"Vzz_1e21_V_per_m2": -2.45, "asymmetry": 0.93, "isotope": "87Sr", "quadrupole_coupling_size_MHz": 18.1, "highest_NQR_line_MHz": 2.79}, "Au1": {"Vzz_1e21_V_per_m2": 26.0, "asymmetry": 0.1, "Vzz_axis": "along a", "isotope": "197Au", "quadrupole_coupling_size_MHz": 344, "highest_NQR_line_MHz": 172}, "Au2": {"Vzz_1e21_V_per_m2": -9.27, "asymmetry": 0.48, "Vzz_axis": "along c (towards a neighbouring Zn)", "isotope": "197Au", "quadrupole_coupling_size_MHz": 123, "highest_NQR_line_MHz": 63.6}, "Zn1": {"Vzz_1e21_V_per_m2": null}, "Zn2": {"Vzz_1e21_V_per_m2": 8.3, "asymmetry": 0.24, "isotope": "67Zn", "quadrupole_coupling_size_MHz": 24.5, "highest_NQR_line_MHz": 7.26}}}, "ground_state": {"method": "r²SCAN", "program": "dft", "energy_above_hull_meV_per_atom": 0, "magnetic_order": "none"}, "notes_on_the_results": {"notes": ["In 10²¹ V/m², Vzz comes out as −0.16 (asymmetry 0.35) at Zn1. That isn't given as a value, since it changes much with the k-points.", "At Au2, a coarser mesh of k-points changes the gradient by 9%.", "By Löwdin's projections in the DFT code, Au1's d orbitals hold 9.74 electrons, and dxy + dx²−y² − (dxz + dyz)/2 − dz² is −0.01, with z along the axis of Vzz; Au2's d orbitals hold 9.74 electrons, and dxy + dx²−y² − (dxz + dyz)/2 − dz² is 0.00, with z along the axis of Vzz. These counts move charge from anions to cations, so they compare only between sites with like neighbours, and to about 0.03 electron. A positive imbalance makes Vzz more positive, but uneven p orbitals, which aren't counted, often outweigh it.", "The gradient at Au1 and Au2 is less sure than the known error says. Those of linear gold(I) were 11 to 38% too small, and those of square-planar gold(III) up to 1.9 mm/s off, most of all where the measured one is near zero.", "At Sr1, Sr2 and Zn2, a coarser mesh of k-points may change the gradient by up to a quarter, or by 0.04 × 10²¹ V/m² where it is small.", "Where the asymmetry is near 1, Vzz's sign and axis say little."]}, "run_times": {"this_property": ["r²SCAN single point with electric field gradients (11 atoms, 768 k-points): 3.0 min on 4 vCPUs (Intel Xeon).", "r²SCAN single point with electric field gradients on a coarser k-mesh as a check (11 atoms, 400 k-points): 57 s on 4 vCPUs (Intel Xeon).", "r²SCAN single point (11 atoms, 400 k-points): 18 s on 16 vCPUs (AMD EPYC).", "Together these used 20 vCPU-minutes."]}}